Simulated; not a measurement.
{"formula": "NbNi4Ru", "space_group": "F-43m", "property": "optical response and colour of a metal", "method": {"name": "r²SCAN", "program": "dft", "known_error": "In our tests on 21 metals, its reflectance near 633 nm missed the measured one by 4 percentage points in the median, but by 19 to 28 in copper, TiN and AuAl₂, and in an earlier test by 38 in VN."}, "notes": ["The spectrum is that of independent particles, without local fields or spin–orbit coupling. The free electrons' damping isn't calculated, but taken as 0.1 eV. The transitions between bands are smeared by 0.1 eV, and their lifetimes, which would smooth peaks and dips, are left out.", "A reflectance is a flat surface's at normal incidence, and the colour is that of its mirror reflection in daylight. They and ε are means over polarisations. The film is free-standing and has that mean ε, and the sunlight is AM1.5G. The sphere is far smaller than the wavelength, and a value for a range is a mean over photon energy. The dip is the lowest clear local minimum from 390 to 750 nm, and its place is only rough.", "These are the figures of the magnetic order that is given, and can change much with that order. The plasma energy and colour can be far off if the moments are false.", "The lowest plasmon is taken as the first energy at which ε₁ rises through zero with an ε₂ under 2, or under 5 if that zero is sharp. The strongest peak of energy loss can lie far higher. Over 8 eV ε₁ often grazes zero, so the plasmon can be many eV wide, and another zero could have counted. Its energy hasn't been tested against measurement.", "The remaining notes are on the crystal's structure and ground state.", "r²SCAN can give a metal moments that are too large, or that the real one lacks, and can choose the wrong order."], "caution": "The crystal's structure or ground state is in some doubt; see the notes after the results.", "structure": {"cell": {"a": 6.609}, "sites": [["Nb", "4a", 0, 0, 0], ["Ni", "16e", 0.6242, 0.6242, 0.6242], ["Ru", "4c", 0.25, 0.25, 0.25]], "relaxed_in": "r²SCAN", "starting_structure": "a calculated one from the Alexandria database"}, "values": {"unscreened_plasma_energy_of_free_electrons_eV": 3.47, "lowest_plasmon_eV": 9.52, "interband_onset_eV": null, "reflectance_percent": {"450 nm": 62, "550 nm": 61, "633 nm": 62, "650 nm": 63}, "permittivity_at_633_nm": {"ε1": -1.8, "ε2": 33}, "dip_in_reflectance": {"wavelength_nm": 480, "reflectance_percent": 60}, "interband_ε2": {"0.5 eV": 133, "0.75 eV": 94, "1 eV": 53, "1.25 eV": 43, "1.5 eV": 38, "2 eV": 33, "3 eV": 25, "5 eV": 7.7}, "plasmonic_quality_−ε1/ε2_at_633_nm": 0.05, "colour_CIELAB": {"L*": 83, "a*": 2, "b*": 0, "C*": 2}, "sunlight_absorbed_by_an_opaque_piece_percent": 34, "daylight_through_a_10_nm_film_percent": 13, "absorption_of_a_small_sphere_in_water_um2_per_um3": {"400 to 700 nm": 8.9, "700 to 1350 nm": 3.3}, "mean_interband_ε2_from_800_to_2500_nm": 69}, "ground_state": {"method": "r²SCAN", "program": "dft", "energy_above_hull_meV_per_atom": 27, "magnetic_order": "ferromagnetic"}, "notes_on_the_results": {"notes": ["The mean ε₁ first rises through zero at 0.37 eV, but with an ε₂ of 151 that is too damped to count as a plasmon. The lowest zero that is sharp, or has little loss, is the plasmon at 9.52 eV.", "The mean ε₂ of the transitions between bands is already over 1 at 0.3 eV, the lowest energy that is looked at, so no onset is given. A clear window, in which it stays under 1 just above the plasmon, is looked for only where the plasmon lies under 5 eV.", "The absorption of a small sphere of it in water has no strong, clear peak between 0.5 and 5 eV, but rises to 57 μm² per μm³ by 5 eV. The sphere's plasmon needs ε₁ near −3.5 and a small ε₂.", "The remaining notes are on the crystal's structure and ground state.", "The ground state leaves out spin–orbit coupling, which is strong on Ru, and can change or remove the moments, and with them the order and any gap."]}, "run_times": {"this_property": ["r²SCAN single point with independent-particle optics (6 atoms, 12×12×12 k-mesh, 107 bands, k·p interpolation between the k-points, spin-polarised): 1.9 min on 4 vCPUs (AMD EPYC)."]}}